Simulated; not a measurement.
{"material": "amorphous Zr₆₀W₄₀ oxide", "nominal_atomic_percent": {"O": 70.59, "W": 11.76, "Zr": 17.65}, "how_its_cells_were_made": "The learned potential PET-MAD-S 1.6 cooled 6 melts of about 102 atoms (starting temperature 4100 to 4500 K) at 91 to 99 K/ps, with its pressure corrected to DFT's, to 45% of their starting temperature, and then to 300 K in a few ps. VASP, in r²SCAN+rVV10 without spin, then relaxed each glass's atoms and volume at 0 K. Springs kept the hot anions from pairing. So fast a quench leaves more disorder than a real glass has, and the composition may really crystallise or unmix.", "cell": "Number 3 of 6. One cell's values scatter about the glass's.", "atoms_in_the_cell": {"O": 72, "W": 12, "Zr": 18}, "structure": {"method": "A learned potential's quench, last relaxed in r²SCAN+rVV10 by our DFT code.", "cubic_cell_side_angstrom": 11.286, "positions_angstrom": {"O": [[11.03, 1.89, 5.93], [7.2, 9.0, 0.7], [8.53, 2.23, 4.52], [4.78, 3.19, 8.44], [10.79, 2.52, 0.09], [1.93, 3.31, 4.84], [6.15, 1.31, 6.7], [3.79, 1.32, 2.29], [8.97, 4.45, 2.3], [10.66, 7.47, 10.43], [4.97, 5.97, 4.33], [0.31, 10.26, 6.26], [7.93, 4.49, 5.9], [0.63, 7.97, 4.81], [9.38, 11.14, 4.77], [5.43, 6.54, 9.75], [2.27, 6.09, 4.65], [6.91, 4.68, 8.49], [1.13, 9.49, 2.64], [9.58, 5.76, 8.11], [8.05, 10.67, 2.47], [9.25, 6.39, 4.36], [0.82, 0.52, 8.28], [8.37, 2.39, 7.2], [10.47, 5.0, 0.26], [1.76, 2.55, 10.17], [9.87, 0.38, 9.85], [2.23, 7.92, 11.05], [8.01, 7.15, 6.75], [10.19, 1.06, 2.51], [3.52, 9.89, 1.89], [9.37, 0.25, 7.46], [10.87, 5.36, 6.08], [8.01, 2.47, 10.06], [3.6, 4.86, 10.01], [7.49, 4.92, 11.14], [1.84, 4.59, 0.9], [2.45, 5.09, 7.05], [5.78, 11.23, 1.01], [2.66, 7.91, 7.0], [0.29, 4.77, 3.13], [5.88, 9.16, 3.04], [5.25, 10.44, 5.49], [9.21, 9.12, 8.63], [2.5, 2.26, 7.24], [8.88, 7.23, 1.22], [6.62, 6.6, 2.27], [3.44, 0.95, 4.99], [1.35, 2.2, 2.32], [5.37, 2.66, 11.25], [0.51, 7.2, 1.92], [10.01, 9.75, 0.69], [5.2, 5.33, 6.76], [3.08, 10.52, 6.97], [11.17, 7.85, 7.71], [5.0, 8.09, 0.33], [10.51, 2.82, 8.83], [4.96, 3.07, 5.37], [6.29, 1.07, 3.71], [5.29, 8.26, 7.11], [3.37, 8.75, 4.57], [7.83, 2.02, 1.64], [1.12, 0.19, 4.24], [0.6, 9.91, 9.93], [3.58, 6.67, 2.09], [1.31, 11.16, 0.66], [1.0, 4.9, 9.46], [9.62, 8.79, 3.29], [7.88, 7.2, 9.61], [5.17, 5.38, 0.64], [5.96, 3.85, 2.63], [3.49, 4.26, 3.01]], "W": [[9.67, 7.38, 8.98], [8.78, 9.04, 1.69], [1.76, 3.72, 3.13], [5.25, 5.5, 2.61], [9.41, 1.3, 5.91], [8.56, 1.05, 2.99], [5.23, 0.92, 5.19], [9.14, 1.78, 8.89], [9.07, 5.81, 6.07], [3.86, 9.06, 6.27], [0.67, 4.03, 10.97], [5.25, 9.58, 1.5]], "Zr": [[5.52, 1.91, 1.72], [6.23, 3.43, 7.0], [6.84, 6.9, 0.11], [10.96, 10.03, 8.14], [6.31, 6.63, 7.92], [1.14, 6.62, 6.39], [11.2, 9.8, 4.34], [2.16, 0.2, 2.48], [3.72, 4.71, 5.4], [8.86, 3.66, 0.55], [0.58, 0.83, 10.3], [10.11, 6.06, 2.51], [2.09, 7.58, 3.24], [1.73, 0.74, 6.3], [0.76, 8.97, 0.44], [2.7, 3.69, 8.55], [3.59, 6.53, 11.19], [5.61, 4.22, 10.1]]}}, "density": {"method": "The volume that VASP's r²SCAN+rVV10 gave after the learned potential's quench.", "known_error": "It was 4% from the measured density (root mean square) in 45 oxide glasses and dense films.", "g_per_cm3": 5.78}, "thermal_conductivity": {"method": "Calculated by the harmonic theory of Allen and Feldman, in r²SCAN+rVV10 without spin, by our plane-wave PAW DFT code. That relaxed the cell's atoms again at its volume, to 0.003 eV/Å, and found its force constants by perturbation theory, at 500 eV and Γ. They were interpolated to 4×4×4 wavevectors, with the long-ranged forces of the Born charges. A mode's diffusivity sums its couplings to the others by the heat flux, and we gave that sum's delta function a Gaussian's standard deviation of 1.1 meV, which is four spacings of the lower half of the modes. The modes have Bose–Einstein statistics, and the structure is frozen at every temperature. Anharmonicity, the long free paths of sound waves, any electrons' heat and a film's interfaces are left out.", "known_error": "It usually reads low, and it failed its check on films. For about 55 bulk oxide glasses at room temperature, it gave a median 0.8 of the measured value, and 0.65 to 1.1 for eight in ten. About a quarter of those were measured as diffusivities, which we multiplied by our own heat capacities. For 19 oxide and nitride films the median was 0.8 too, but that range was 0.5 to 1.6, and it predicted the changes between one laboratory's films no better than assuming none. In–Zn and In–Ga–Zn oxides read 0.45 to 0.75, and no oxide of Hf or Zr could be checked. Other temperatures are nearly unchecked, and the cold values can be much lower still, as Si₃N₄'s was at 100 K.", "at_300_k_w_per_m_k": 0.694, "along_x_y_and_z_at_300_k_w_per_m_k": [0.672, 0.662, 0.747], "by_temperature_w_per_m_k": {"100 K": 0.349, "150 K": 0.479, "200 K": 0.574, "250 K": 0.643, "300 K": 0.694, "400 K": 0.76, "500 K": 0.798, "600 K": 0.822}}, "dielectric_response": {"method": "Perturbation theory in r²SCAN+rVV10 by our DFT code, on a shifted 2×2×2 mesh, with the ions' part from the harmonic modes at Γ. One soft mode can dominate that part in a cell.", "known_error": "These weren't themselves checked against measurements. In 356 oxide cells both constants were a median 2% above those of a method in VASP, whose static constant erred by about 25% against measured oxides. That one was 1.6 to 1.8 times too high for five of nine films with much La or Zr, and only 0.4 to 0.6 of the four highest measured constants, those of Nb₂O₅, SrTa₂O₆, LaLuO₃ and a bismuth borate.", "electronic_dielectric_constant": 4.15, "static_dielectric_constant": 18.5, "mean_born_charges_e": {"O": -2.26, "W": 5.44, "Zr": 5.43}}, "run_times": ["r²SCAN+rVV10 relaxation, perturbation theory with a field and Allen–Feldman sums in our DFT code (102 atoms): 695 s on 16 vCPUs (AMD EPYC)."]}